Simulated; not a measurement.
{"material": "amorphous Sc₀.₇Hf₀.₃O₁N₀.₄₃ on 4H-SiC", "family": "amorphous insulators on GaN and silicon carbide", "design": {"channel": "4H-SiC", "host": "Sc", "guest": "Hf", "share": 0.3, "nitrogen": 0.3}, "what": "one cell of amorphous Sc₀.₇Hf₀.₃O₁N₀.₄₃", "formula": "Hf13Sc31N19O44", "method": "Quenched from the melt with the learned potential PET-MAD, which also gave the vibrations, and relaxed with its cell in r²SCAN (our DFT code). The gap with vibrations is from one snapshot, so its difference from the gap at rest is noisy. A gap is at Γ. It passes over one filled level for every 20 anions, and up to as many empty ones that are spread over fewer than ten atoms. Our DFT code is version 0.2.0, and VASP is version 6.6.1, in our patched build r10. PET-MAD gives forces in two ways, as the gradient of its energy and by a quicker direct prediction, which needn't agree with it. This cell was quenched with the gradient, and the glasses in the method's own check against measurements with the direct forces. The optical permittivity is from r²SCAN in VASP.", "check_against_measurements": {"summary": "Barriers for holes were compared with 18 photoemission values from three groups, mostly of simple oxides on GaN. A change of insulator within one group's values was 0.63 eV off, against 1.03 eV for predicting no change, but among the metal oxides alone it was hardly better than predicting no change. Barriers for electrons failed the same check (1.6 eV off, no better than no change), and oxynitrides, the interface's own dipole and the other properties are unchecked.", "properties": {"barrier for holes": {"bar": "missed, with an error in a change of 0.63 eV, where 0.5 was allowed and predicting no change gives 1.03", "least_change_taken_as_resolved": "0.65 eV"}}, "failed": {"barrier for electrons": "an error in a change of 1.63 eV, against a bar of 0.50 and 1.60 for predicting no change"}}, "known_limit": "Against 12 measured cases on GaN and SiC, ten of this method's conduction edges were within about 0.8 eV, as often high as low. MgO's was about 3 eV too low, and that of an oxide of Al and Ti 1.5 eV too high. So a change in the barrier for electrons between insulators was no better than predicting none.", "caveats": ["By our own rule, a cell is partly crystallised if its cations' strongest Bragg peak is over half a perfect crystal's. Glassy ones have 0.15 to 0.4 of it, and some lie between.", "The hybrid's gaps of these glasses can miss those of real films by about 2 eV either way. Silica's is 9.9 eV against a measured 8.9 (Afanas'ev and Stesmans, 2000), and MgO's barriers on GaN are 2.3 eV for holes and 0.1 for electrons, against a measured 1.2 and 2.8 (Supardan and colleagues, 2019)."], "quench_ps": 13.8, "partly_crystallised": false, "density_g_cm3": 5.528, "optical_permittivity_zz": 4.938, "gap_ev": {"r2scan": 3.228, "hse06": 4.063, "dielectric_dependent_pbe0": 4.426, "dielectric_dependent_pbe0_with_vibrations": 4.223}, "cations": {"Hf": {"anions_around": 5.538, "median_bond_angstrom": 2.105}, "Sc": {"anions_around": 5.645, "median_bond_angstrom": 2.136}}, "largest_force_left_ev_angstrom": 0.065, "structure_from_learned_potential": {"lattice_angstrom": [[11.199, 0.0, 0.0], [0.0, 11.199, 0.0], [0.0, 0.0, 11.199]], "sites_fractional": [["Hf", 0.1572, 0.6178, 0.8265], ["O", 0.0811, 0.4595, 0.4946], ["O", 0.6135, 0.3206, 0.6275], ["Hf", 0.0012, 0.8728, 0.7757], ["Sc", 0.9335, 0.8801, 0.1095], ["O", 0.6101, 0.3491, 0.8645], ["N", 0.0035, 0.0095, 0.6623], ["Sc", 0.416, 0.3842, 0.3122], ["O", 0.1836, 0.2291, 0.0164], ["O", 0.7375, 0.1139, 0.9011], ["O", 0.8422, 0.817, 0.7488], ["O", 0.1794, 0.7042, 0.1544], ["O", 0.8363, 0.3177, 0.8011], ["N", 0.2993, 0.9946, 0.0192], ["Sc", 0.041, 0.598, 0.1019], ["Hf", 0.6952, 0.9861, 0.0225], ["Sc", 0.435, 0.6998, 0.7949], ["O", 0.2396, 0.0497, 0.7751], ["Hf", 0.921, 0.478, 0.8467], ["Sc", 0.444, 0.9277, 0.1241], ["O", 0.3542, 0.8599, 0.2711], ["Hf", 0.676, 0.9081, 0.3653], ["Sc", 0.9528, 0.1912, 0.7095], ["Sc", 0.8706, 0.0072, 0.5374], ["O", 0.0921, 0.9168, 0.1939], ["O", 0.9957, 0.6399, 0.9244], ["O", 0.5141, 0.9504, 0.4535], ["Sc", 0.5836, 0.1789, 0.2405], ["N", 0.066, 0.4831, 0.7392], ["O", 0.0521, 0.4827, 0.2461], ["N", 0.5345, 0.2531, 0.399], ["N", 0.7187, 0.8887, 0.5436], ["Sc", 0.8628, 0.2202, 0.9867], ["Hf", 0.7384, 0.718, 0.8691], ["O", 0.2893, 0.7173, 0.9243], ["Sc", 0.4281, 0.3694, 0.8538], ["O", 0.2909, 0.6114, 0.6925], ["N", 0.5197, 0.5265, 0.3807], ["N", 0.8094, 0.582, 0.7483], ["Sc", 0.9219, 0.7414, 0.3527], ["Hf", 0.7414, 0.72, 0.6123], ["O", 0.1764, 0.5056, 0.0078], ["Hf", 0.4556, 0.6839, 0.3059], ["Sc", 0.184, 0.826, 0.3209], ["Sc", 0.9852, 0.3276, 0.3987], ["Sc", 0.3693, 0.0206, 0.3895], ["O", 0.6309, 0.5792, 0.5684], ["Sc", 0.606, 0.4226, 0.0537], ["N", 0.091, 0.7389, 0.6971], ["O", 0.4863, 0.5266, 0.7414], ["Sc", 0.2491, 0.7731, 0.5843], ["Sc", 0.3267, 0.5947, 0.0686], ["Hf", 0.0084, 0.6063, 0.5772], ["O", 0.4384, 0.4827, 0.9912], ["Sc", 0.1939, 0.5468, 0.3698], ["O", 0.8616, 0.0523, 0.0982], ["N", 0.8698, 0.919, 0.3365], ["O", 0.9751, 0.2548, 0.2179], ["O", 0.67, 0.5876, 0.9677], ["O", 0.4843, 0.7223, 0.1232], ["N", 0.8534, 0.6399, 0.4865], ["N", 0.0915, 0.6989, 0.432], ["N", 0.7028, 0.5163, 0.1934], ["N", 0.6497, 0.7331, 0.3193], ["N", 0.6069, 0.762, 0.7523], ["O", 0.3876, 0.8416, 0.6876], ["N", 0.3431, 0.682, 0.4554], ["O", 0.3202, 0.1356, 0.5151], ["O", 0.7286, 0.2737, 0.1122], ["Sc", 0.1181, 0.3476, 0.1282], ["N", 0.8081, 0.3846, 0.3872], ["Sc", 0.1779, 0.0725, 0.6059], ["Sc", 0.836, 0.3939, 0.195], ["Sc", 0.7079, 0.2527, 0.4725], ["O", 0.4237, 0.203, 0.9317], ["O", 0.2209, 0.9271, 0.4736], ["Sc", 0.1972, 0.3868, 0.632], ["Sc", 0.4046, 0.0428, 0.8621], ["O", 0.9146, 0.7086, 0.1762], ["O", 0.2595, 0.3113, 0.2266], ["O", 0.5319, 0.9517, 0.9601], ["O", 0.1055, 0.2373, 0.6349], ["O", 0.4188, 0.0883, 0.2237], ["O", 0.3402, 0.3164, 0.7123], ["O", 0.781, 0.1476, 0.6307], ["Hf", 0.8933, 0.0962, 0.2866], ["Sc", 0.6802, 0.6865, 0.1322], ["O", 0.5365, 0.0793, 0.7197], ["N", 0.7692, 0.826, 0.0168], ["Sc", 0.5485, 0.9163, 0.634], ["N", 0.3297, 0.4143, 0.4896], ["Sc", 0.1969, 0.8504, 0.0441], ["O", 0.0525, 0.908, 0.9504], ["Sc", 0.1476, 0.086, 0.9245], ["Hf", 0.4337, 0.5517, 0.5476], ["Sc", 0.4337, 0.2632, 0.5574], ["Hf", 0.6648, 0.2, 0.7618], ["N", 0.9475, 0.1567, 0.4471], ["O", 0.6188, 0.981, 0.1863], ["O", 0.4936, 0.3116, 0.1553], ["O", 0.7245, 0.1118, 0.3481], ["Hf", 0.6979, 0.5481, 0.3807], ["O", 0.9894, 0.1541, 0.8805], ["O", 0.9311, 0.4053, 0.0234], ["Sc", 0.6543, 0.4751, 0.7252], ["Sc", 0.3437, 0.2009, 0.0993], ["O", 0.3353, 0.5504, 0.2429]]}, "structure_after_r2scan": {"lattice_angstrom": [[11.351, -0.126, 0.066], [-0.126, 11.191, 0.05], [0.066, 0.05, 11.078]], "sites_fractional": [["Hf", 0.1583, 0.6155, 0.8278], ["O", 0.081, 0.4591, 0.4972], ["O", 0.6185, 0.3216, 0.626], ["Hf", 0.0048, 0.8718, 0.7735], ["Sc", 0.9319, 0.8831, 0.1102], ["O", 0.6074, 0.3497, 0.8643], ["N", 0.0051, 0.0078, 0.6569], ["Sc", 0.4151, 0.3854, 0.3109], ["O", 0.1831, 0.227, 0.0167], ["O", 0.7349, 0.1151, 0.9033], ["O", 0.8472, 0.8156, 0.744], ["O", 0.1851, 0.702, 0.1578], ["O", 0.8386, 0.3152, 0.8043], ["N", 0.2971, 0.9949, 0.0224], ["Sc", 0.0437, 0.598, 0.1062], ["Hf", 0.6927, 0.9839, 0.0227], ["Sc", 0.4381, 0.6978, 0.7976], ["O", 0.2388, 0.0433, 0.775], ["Hf", 0.9201, 0.4789, 0.8474], ["Sc", 0.4418, 0.9284, 0.1235], ["O", 0.3588, 0.8569, 0.2741], ["Hf", 0.676, 0.9084, 0.3635], ["Sc", 0.9536, 0.1912, 0.7065], ["Sc", 0.8677, 0.0084, 0.5389], ["O", 0.0904, 0.907, 0.1964], ["O", 1.0, 0.6394, 0.9261], ["O", 0.5176, 0.9486, 0.4543], ["Sc", 0.5812, 0.1818, 0.2391], ["N", 0.0652, 0.4811, 0.7407], ["O", 0.0573, 0.4802, 0.2492], ["N", 0.5368, 0.2567, 0.3987], ["N", 0.7176, 0.8898, 0.5439], ["Sc", 0.8633, 0.2192, 0.9849], ["Hf", 0.7407, 0.7179, 0.8683], ["O", 0.2895, 0.7181, 0.9247], ["Sc", 0.4263, 0.3692, 0.8545], ["O", 0.2918, 0.6088, 0.6953], ["N", 0.5182, 0.5286, 0.3821], ["N", 0.8112, 0.581, 0.7459], ["Sc", 0.9293, 0.7483, 0.3512], ["Hf", 0.7434, 0.7217, 0.6094], ["O", 0.1768, 0.5053, 0.0093], ["Hf", 0.4546, 0.6843, 0.3065], ["Sc", 0.1887, 0.8231, 0.3211], ["Sc", 0.9825, 0.3357, 0.3931], ["Sc", 0.3735, 0.0157, 0.3931], ["O", 0.6303, 0.5831, 0.5676], ["Sc", 0.6037, 0.4216, 0.0508], ["N", 0.0936, 0.7378, 0.6973], ["O", 0.486, 0.5255, 0.7405], ["Sc", 0.2529, 0.7728, 0.5875], ["Sc", 0.3277, 0.5958, 0.0688], ["Hf", 0.0069, 0.6059, 0.5773], ["O", 0.4368, 0.4846, 0.9904], ["Sc", 0.1968, 0.5451, 0.3727], ["O", 0.8595, 0.0532, 0.0969], ["N", 0.8683, 0.924, 0.3339], ["O", 0.9716, 0.2579, 0.2139], ["O", 0.6667, 0.5865, 0.9645], ["O", 0.4832, 0.7213, 0.1207], ["N", 0.8556, 0.645, 0.4843], ["N", 0.0931, 0.6979, 0.4322], ["N", 0.6992, 0.5162, 0.1914], ["N", 0.6478, 0.7334, 0.317], ["N", 0.6102, 0.7619, 0.7551], ["O", 0.3931, 0.8382, 0.6891], ["N", 0.3413, 0.6791, 0.4572], ["O", 0.3271, 0.1329, 0.5174], ["O", 0.726, 0.275, 0.1105], ["Sc", 0.1211, 0.3484, 0.126], ["N", 0.8079, 0.3909, 0.3861], ["Sc", 0.1815, 0.0711, 0.6066], ["Sc", 0.8307, 0.3969, 0.191], ["Sc", 0.7118, 0.2523, 0.4719], ["O", 0.4186, 0.2023, 0.9319], ["O", 0.2251, 0.9255, 0.4757], ["Sc", 0.1961, 0.3859, 0.6336], ["Sc", 0.4023, 0.0418, 0.862], ["O", 0.92, 0.7085, 0.1763], ["O", 0.2588, 0.3107, 0.2256], ["O", 0.5307, 0.9535, 0.9589], ["O", 0.1091, 0.2333, 0.6335], ["O", 0.4191, 0.087, 0.2252], ["O", 0.3395, 0.3178, 0.7121], ["O", 0.7805, 0.1446, 0.6353], ["Hf", 0.8862, 0.1029, 0.2856], ["Sc", 0.6722, 0.6874, 0.1304], ["O", 0.5362, 0.0818, 0.7209], ["N", 0.7681, 0.8252, 0.018], ["Sc", 0.5528, 0.9173, 0.637], ["N", 0.3272, 0.4135, 0.4876], ["Sc", 0.1938, 0.8481, 0.0426], ["O", 0.0519, 0.9088, 0.9508], ["Sc", 0.1459, 0.0856, 0.9237], ["Hf", 0.4316, 0.5497, 0.5494], ["Sc", 0.4355, 0.2634, 0.5581], ["Hf", 0.6654, 0.2012, 0.7634], ["N", 0.9345, 0.1665, 0.4486], ["O", 0.6153, 0.9796, 0.1861], ["O", 0.4907, 0.3115, 0.1535], ["O", 0.7194, 0.1135, 0.3441], ["Hf", 0.6958, 0.5496, 0.3803], ["O", 0.9892, 0.1515, 0.8788], ["O", 0.9306, 0.408, 0.0246], ["Sc", 0.653, 0.4771, 0.7242], ["Sc", 0.3401, 0.1975, 0.1014], ["O", 0.3368, 0.5494, 0.2442]]}, "run_times": ["r²SCAN and HSE06 on the channel's crystal in our DFT code (8 atoms): 8 s on 16 vCPUs (Intel Xeon).", "melt and quench of the insulator on the channel with PET-MAD, 10 runs (276 atoms): 766 to 2,178 s each on 16 vCPUs (AMD EPYC, Intel Xeon).", "r²SCAN relaxation of the stack in our DFT code, 10 runs (372 atoms): 337 to 952 s each on 16 vCPUs (Intel Xeon).", "melt, quench and vibrations of the glass with PET-MAD, on its energy's gradient, 6 runs (107 atoms): 3,711 to 3,853 s each on 4 vCPUs (AMD EPYC).", "r²SCAN relaxation of the glass in our DFT code, 6 runs (107 atoms): 120 to 428 s each on 16 vCPUs (AMD EPYC, Intel Xeon).", "levels of the glass in our DFT code, once with HSE06 and twice with dielectric-dependent PBE0, 6 runs (107 atoms): 414 to 882 s each on 16 vCPUs (AMD EPYC, Intel Xeon)."]}